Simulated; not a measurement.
{"formula": "Hf4Cu2AsP", "space_group": "Pm", "property": "relaxed structure and formation energy", "method": {"name": "r²SCAN", "program": "dft", "known_error": "On compounds other than oxides and halides in our tests, it missed measured formation enthalpies by 0.06 eV per atom and volumes by 1.6% on average. Its competing phases and elements may have used any of our builds. Put on one zero, their energies agreed within 0.13 meV per atom in nine of ten, but about one magnetic run in fifty ended in another state."}, "notes": ["A learned potential took the relaxation's first steps, and DFT finished it. No distortion of lower symmetry was looked for, except any that an order of spins or orbitals brings, so the crystal may be unstable against one.", "The values with spin–orbit coupling rest on a further run, with no atom moved. All the others leave it out.", "The hull is built from a list of measured and predicted phases of these elements, in the same method. Most of those were relaxed by a learned potential and then loosely by DFT, which in a few left the potential's cell as it was.", "In our tests the cohesive energies of 22 transition metals missed by 0.4 eV per atom on average, and a compound carries its elements' errors in proportion.", "The states at the Fermi level are averaged over about 0.1 eV.", "A label such as Hf1 counts that element's sites, in the structure's order.", "Our list of phases has no other structure of this formula, so none was compared."], "structure": {"cell": {"a": 5.255, "b": 3.633, "c": 7.542, "beta": 110.27}, "sites": [["Hf", "1a", 0, 0, 0], ["Hf", "1a", 0.497, 0, 0.4892], ["Hf", "1b", 0.0513, 0.5, 0.635], ["Hf", "1b", 0.5592, 0.5, 0.1475], ["Cu", "1a", 0.9205, 0, 0.3537], ["Cu", "1b", 0.6491, 0.5, 0.7771], ["As", "1a", 0.4126, 0, 0.8584], ["P", "1b", 0.1407, 0.5, 0.2774]], "relaxed_in": "r²SCAN", "before_relaxation": {"source": "a calculated one from the Open Quantum Materials Database", "space_group": "Pm", "cell": {"a": 5.273, "b": 3.648, "c": 7.555, "beta": 110.36}, "sites": [["Hf", "1a", 0, 0, 0], ["Hf", "1a", 0.4949, 0, 0.4868], ["Hf", "1b", 0.0512, 0.5, 0.6345], ["Hf", "1b", 0.5576, 0.5, 0.1458], ["Cu", "1a", 0.9176, 0, 0.353], ["Cu", "1b", 0.6502, 0.5, 0.7757], ["As", "1a", 0.4101, 0, 0.8574], ["P", "1b", 0.1419, 0.5, 0.2763]]}}, "values": {"formation_energy_eV_per_atom": -0.78, "energy_above_hull_meV_per_atom": 4, "cohesive_energy_eV_per_atom": 5.72, "band_gap_eV": 0.0, "states_at_fermi_level_per_eV_per_atom": 0.51, "unenhanced_sommerfeld_coefficient_mJ_per_K2_per_mol_of_atoms": 1.2, "density_g_per_cm3": 11.64, "volume_Å3_per_atom": 16.89, "magnetic_order": "none", "formation_energy_with_spin_orbit_eV_per_atom": -0.78, "band_gap_with_spin_orbit_eV": 0.0, "states_at_fermi_level_with_spin_orbit_per_eV_per_atom": 0.52, "dimensions_of_bonding": 3, "is_polar": true, "nearest_neighbours_Å": {"Cu–P": 2.33, "Cu–As": 2.4, "Hf–P": 2.67, "Hf–Cu": 2.68}, "neighbours": {"Hf1": "2 P at 2.67 Å, 3 Cu (2 at 2.72 and 1 at 2.84 Å), 2 As at 2.73 and 2.90 Å and 9 Hf at 3.30 to 3.71 Å", "Hf2": "2 P at 2.70 Å, 4 Cu (2 at 2.73, 1 at 2.75 and 1 at 2.84 Å), 1 As at 2.97 Å and 9 Hf at 3.26 to 3.71 Å", "Hf3": "4 Cu (1 at 2.68, 2 at 2.69 and 1 at 2.95 Å), 2 As at 2.74 Å, 1 P at 2.89 Å and 9 Hf at 3.28 to 3.69 Å", "Hf4": "3 Cu (2 at 2.70 and 1 at 2.99 Å), 2 P at 2.70 and 2.87 Å, 2 As at 2.74 Å and 9 Hf at 3.26 to 3.69 Å", "Cu1": "2 P at 2.33 Å (102° apart) and 7 Hf at 2.69 to 2.84 Å", "Cu2": "2 As at 2.40 Å (99° apart) and 7 Hf at 2.68 to 2.99 Å", "As": "2 Cu at 2.40 Å (99° apart) and 7 Hf at 2.73 to 2.97 Å", "P": "2 Cu at 2.33 Å (102° apart) and 7 Hf at 2.67 to 2.89 Å"}, "shortest_distances_of_other_pairs_Å": {"Cu–Cu": 3.63}, "lowest_mixture_of_other_formulas": [{"formula": "Hf2As", "space_group": "Pnnm", "share_of_atoms": 0.357, "formation_energy_eV_per_atom": -0.904, "structure_is_from": "the Materials Project"}, {"formula": "Hf2Cu7", "space_group": "C2/m", "share_of_atoms": 0.321, "formation_energy_eV_per_atom": -0.168, "structure_is_by_analogy": true}, {"formula": "Hf3P2", "space_group": "Pnma", "share_of_atoms": 0.298, "formation_energy_eV_per_atom": -1.26, "structure_is_from": "the Materials Project"}, {"formula": "Hf2AsP", "space_group": "P6_3/mmc", "share_of_atoms": 0.024, "formation_energy_eV_per_atom": -1.352, "structure_is_by_analogy": true}], "energy_above_that_mixture_meV_per_atom": 4}, "notes_on_the_results": {"notes": ["Through their 2 As and 2 P, Hf1 and Hf4 each share edges with 5 Hf, and corners with 14 Hf (Hf–As/P–Hf 74 to 151°). Through its 1 As and 2 P, Hf2 shares edges with 3 Hf, and corners with 12 Hf (Hf–P/As–Hf 74 to 150°). Through its 2 As and 1 P, Hf3 shares edges with 3 Hf, and corners with 12 Hf (Hf–As/P–Hf 76 to 151°). That count leaves out Cu.", "The formation energy is relative to hcp Hf, fcc Cu, black As (not its usual form) and black P (measured enthalpies usually start from red P or else from white P, which lies higher).", "No lower state came from starting with parallel or opposed spins."]}, "run_times": {"relaxation_and_ground_state": ["The learned potential PET-MAD, first guess at the structure, which DFT may not use (8 atoms): 14 s on 4 vCPUs (AMD EPYC).", "r²SCAN single point, 12 runs (8 atoms): from 20 s (72 k-points, spin-polarised) to 49 s (240 k-points, spin-polarised, light settings) on 4 vCPUs (AMD EPYC), summing to 7.8 min.", "r²SCAN single point (8 atoms, 630 k-points): 20 s on 16 vCPUs (AMD EPYC).", "r²SCAN relaxation (8 atoms, 270 k-points, 6 steps): 20 s on 16 vCPUs (AMD EPYC).", "r²SCAN single point with band energies (8 atoms, 324 k-points, bands at 454 k-points): 30 s on 16 vCPUs (AMD EPYC).", "r²SCAN single point with density of states (8 atoms, 150 k-points, 1,200-point k-mesh for the density of states): 20 s on 16 vCPUs (AMD EPYC).", "r²SCAN+SOC single point with density of states (8 atoms, 150 k-points, 1,200-point k-mesh for the density of states): 61 s on 16 vCPUs (AMD EPYC).", "Together these used 73 vCPU-minutes."]}}